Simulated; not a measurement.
{"formula": "Tm2Ge2O7", "space_group": "P4_12_12", "property": "refractive index and optical absorption", "method": {"name": "r²SCAN by independent particles, moved to HSE06's gap, without excitons, local fields, phonons or spin–orbit coupling", "program": "our DFT code", "known_error": "We have no test with 4f electrons held in the core, and in our tests on 54 other crystals with direct gaps over 1.2 eV, it missed the refractive index measured below the gap by 3% on average."}, "notes": ["The 4f electrons of Tm are held in the core, so every transition from or to them is missing, and the real crystal can absorb light below these onsets.", "The remaining notes are on the crystal's structure and ground state.", "A real form can lie above another if it is made at high pressure or temperature. DFT can also misrank two forms, as r²SCAN puts rutile above anatase, and hcp Co above bcc.", "Tm is calculated as trivalent, with its 4f electrons held in the core, so their moment and levels are left out. Its PAW file is pslibrary's, regenerated with an added f projector that was set by agreement with VASP.", "Tm's empty 4f level may really lie below the conduction band, and narrow the gap.", "The gap in r²SCAN is usually too narrow, unless a real 4f level lies inside it."], "values": {"refractive_index_at_long_wavelengths": 1.81, "electronic_permittivity": 3.29, "refractive_index_at_589_nm": 1.84, "refractive_index_at_589_nm_by_polarisation": {"across c": 1.84, "along c": 1.82}, "birefringence_at_long_wavelengths": 0.019, "birefringence_at_589_nm": 0.019, "abbe_number": 54, "onset_of_direct_absorption_at_1_per_μm_eV": 5.83, "onset_above_band_gap_eV": 0.04, "onset_of_direct_absorption_at_10_per_μm_eV": 6.69, "direct_absorption_at_589_nm_per_μm": 0, "efficiency_of_an_ideal_solar_cell_0.5_μm_thick_by_direct_absorption_percent": 0.0}, "structure": {"cell": {"a": 6.727, "c": 12.25}, "sites": [["Tm", "8b", 0.1271, 0.3555, 0.1144], ["Ge", "8b", 0.1009, 0.1502, 0.632], ["O", "4a", 0.8041, 0.8041, 0], ["O", "8b", 0.0356, 0.0783, 0.8714], ["O", "8b", 0.0651, 0.6623, 0.1793], ["O", "8b", 0.1432, 0.321, 0.2938]], "relaxed_in": "r²SCAN", "starting_structure": "a calculated one from the Materials Project"}, "ground_state": {"method": "r²SCAN", "program": "our DFT code", "energy_above_hull_meV_per_atom": 19, "magnetic_order_without_4f_moments": "none"}, "notes_on_the_results": {"notes": ["Every transition is moved up by 1.14 eV, which makes the least direct gap 5.78 eV, as in HSE06. That is also its band gap.", "The transition across r²SCAN's least direct gap, at Γ, is allowed: its Kane energy 2|p|²/m is 1.70 eV, as a mean over polarisations (0.00 across c and 5.1 along c). Another strong transition lies only 0.06 eV higher, and isn't counted.", "Some polarisation reaches 1 per μm at 5.79 eV, and at 5.87 eV all of them do, a spread of 0.08 eV. By axis, it is first reached at 5.87 eV across c and 5.79 eV along c.", "Up to 13 eV, the mean ε₂, smoothed by 0.1 eV, has peaks of 4.5 at 10.2 eV and 4.1 at 11.7 eV.", "The onsets share the error of HSE06's gap. In our tests on crystals other than halides to which it gave 4 to 6 eV, HSE06 missed 14 measured band gaps by 0.4 eV on average, nearly always too narrow, and 28 edges of absorption by as much, either way.", "The remaining notes are on the crystal's structure and ground state.", "The crystal lies 19 meV per atom above another structure of this formula, one built by analogy with a form of Ho₂Ge₂O₇, in space group Fd-3m."]}, "run_times": {"this_property": ["Our DFT code, HSE06 single point with band energies (44 atoms, 8 k-points, bands at 3 k-points): 3.8 min on 16 vCPUs (AMD EPYC).", "Our DFT code, r²SCAN single point with independent-particle optics (44 atoms, 36 k-points, 18-point k-mesh for the optics, 347 bands, k·p interpolation between the k-points): 3.1 min on 4 vCPUs (AMD EPYC).", "Our DFT code, r²SCAN single point with independent-particle optics (44 atoms, 36 k-points, 1 k-point for the optics, 119 empty bands): 1.7 min on 4 vCPUs (AMD EPYC).", "Together these used 80 vCPU-minutes."]}}